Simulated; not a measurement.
{"formula": "NaTlMnBr4", "space_group": "P2_1/m", "property": "magnetic ground state among collinear orders", "method": {"name": "r²SCAN+U+rVV10 (U = 1.7 eV on Mn)", "program": "dft", "known_error": "On oxides and halides with a U in our tests, it told rightly whether a magnet has a net moment or is an antiferromagnet in 158 of 184, missed measured ordered moments by 0.3 μB on average, and gave an order to 10 of 11 that really have none. Its competing phases and elements may have used any of our builds. Put on one zero, their energies agreed within 0.13 meV per atom in nine of ten, but about one magnetic run in fifty ended in another state."}, "notes": ["The moments are spins alone, and a site's is that within a sphere whose radius is about 0.4 of its atom's shortest bond.", "The values with spin–orbit coupling rest on a further run, with no atom moved and the spins started along c. All the others leave it out.", "In our tests on five chlorides and bromides, the gap in r²SCAN with a U was up to 1.5 eV too narrow.", "With spin–orbit coupling a gap in r²SCAN+U+rVV10 is usually too narrow, so it needn't be nearer the real one than the gap without."], "caution": "Some of these results are doubtful; see the notes after them.", "structure": {"cell": {"a": 7.055, "b": 7.326, "c": 8.757, "beta": 107.1}, "sites": [["Na", "2e", 0.2259, 0.25, 0.0609], ["Tl", "2e", 0.2258, 0.25, 0.5526], ["Mn", "2e", 0.7669, 0.25, 0.1778], ["Br", "2e", 0.5368, 0.25, 0.9019], ["Br", "2e", 0.5784, 0.25, 0.3773], ["Br", "4f", -0.013, 0.0075, 0.7748]], "relaxed_in": "r²SCAN+U+rVV10 (U = 1.7 eV on Mn)", "starting_structure": "a calculated one from the Alexandria database"}, "values": {"magnetic_order": "antiferromagnetic", "kind_of_order_is_decided_in_this_method": true, "net_moment_μB_per_formula_unit": 0.0, "site_moments_μB": {"Mn": [4.39, -4.39]}, "with_spin_orbit": {"sizes_of_spin_moments_μB": {"Mn": 4.39}}, "without_it_on_the_same_k_points": {"sizes_of_spin_moments_μB": {"Mn": 4.39}}, "list_of_orders": [{"order": "the ground state's order (spins opposed in half of the Mn–Mn pairs at 5.51 Å, half at 6.72 Å and all at 7.05 Å)", "energy_meV_per_magnetic_atom": -1.2}, {"order": "spins opposed in all of the Mn–Mn pairs at 5.51 Å, all at 6.72 Å and all at 7.05 Å", "energy_meV_per_magnetic_atom": -1.2}, {"order": "spins opposed in all of the Mn–Mn pairs at 5.51 Å, none at 6.72 Å and all at 7.05 Å", "energy_meV_per_magnetic_atom": -1.2}, {"order": "spins opposed in half of the Mn–Mn pairs at 5.51 Å, half at 6.72 Å and none at 7.05 Å", "energy_meV_per_magnetic_atom": -1.1}, {"order": "parallel spins", "energy_meV_per_magnetic_atom": 0}]}, "ground_state": {"method": "r²SCAN+U+rVV10", "program": "dft", "energy_above_hull_meV_per_atom": 74}, "notes_on_the_results": {"notes": ["By their coarse meshes of k-points, the list's energies can be several meV off.", "Spins are opposed in half of the Mn–Mn pairs at 5.51 Å and in half at 6.32 Å. The spins form alternating (110) layers, 5.0 Å apart.", "This is the lowest state found from ten collinear starts. The list's distances and energies, per Mn, are from rougher runs with fewer k-points, on the structure relaxed from parallel spins. With the full k-points, and relaxed only where that promised a gain, this state lies 1.2 meV per Mn below parallel spins. Relaxing this order promised next to no gain, so its structure is the one to which the parallel start relaxed. The list leaves out further states, from −1.0 up."]}}